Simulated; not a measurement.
{"formula": "C6H18O8P2Zn", "space_group": "C2/c", "property": "refractive index and optical absorption", "method": {"name": "r²SCAN+rVV10 by independent particles, moved to HSE06's gap, without excitons, local fields, phonons or spin–orbit coupling", "program": "dft", "known_error": "In our tests on 54 crystals with direct gaps over 1.2 eV, it missed the refractive index measured below the gap by 3% on average, while Abbe numbers were about a quarter too high, and absorption near the edge was often only half the measured."}, "notes": ["The onsets share the error of HSE06's gap. In our tests on 19 crystals other than halides to which it gave over 6 eV, HSE06 missed the measured gap, mostly an edge of absorption, by 0.65 eV on average, and was usually too narrow.", "The remaining notes are on the crystal's structure and ground state.", "The gap in r²SCAN+rVV10 is typically 20 to 30% too narrow, by our tests."], "caution": "The crystal's structure or ground state is in some doubt; see the notes after the results.", "structure": {"cell": {"a": 19.58, "b": 8.103, "c": 8.14, "beta": 101.23}, "sites": [["Zn", "4e", 0, 0.0568, 0.25], ["H", "8f", 0.0394, 0.3169, 0.5225], ["H", "8f", 0.0844, 0.3799, 0.6942], ["H", "8f", 0.0903, 0.4694, 0.9871], ["H", "8f", 0.136, 0.2411, 0.3542], ["H", "8f", 0.1667, 0.0157, 0.1701], ["H", "8f", 0.1835, 0.3841, 0.2593], ["H", "8f", 0.2122, 0.1592, 0.0681], ["H", "8f", 0.2075, 0.2709, 0.6378], ["H", "8f", 0.2459, 0.0716, 0.438], ["C", "8f", 0.1693, 0.1459, 0.1359], ["C", "8f", 0.1806, 0.2534, 0.2929], ["C", "8f", 0.2464, 0.2052, 0.4165], ["P", "8f", 0.0904, 0.1909, 0.991], ["O", "8f", 0.0291, 0.1977, 0.0826], ["O", "8f", 0.0811, 0.0697, 0.8468], ["O", "8f", 0.0806, 0.3811, 0.5727], ["O", "8f", 0.0984, 0.3668, 0.9151]], "relaxed_in": "r²SCAN+rVV10", "starting_structure": "a measured one from the Crystallography Open Database"}, "values": {"refractive_index_at_long_wavelengths": 1.55, "electronic_permittivity": 2.4, "refractive_index_at_589_nm": 1.56, "refractive_index_at_589_nm_by_polarisation": {"at 5° from a": 1.55, "along b": 1.56, "nearly perpendicular to the ab plane": 1.57}, "birefringence_at_long_wavelengths": 0.017, "birefringence_at_589_nm": 0.018, "abbe_number": 72, "onset_of_direct_absorption_at_1_per_μm_eV": 7.25, "onset_above_band_gap_eV": 0.05, "onset_of_direct_absorption_at_10_per_μm_eV": 8.06, "direct_absorption_at_589_nm_per_μm": 0, "efficiency_of_an_ideal_solar_cell_0.5_μm_thick_by_direct_absorption_percent": 0.0}, "ground_state": {"method": "r²SCAN+rVV10", "program": "dft", "energy_above_hull_meV_per_atom": 42, "magnetic_order": "none"}, "notes_on_the_results": {"notes": ["Every transition is moved up by 1.23 eV, which makes the least direct gap 7.22 eV, as in HSE06. The band gap in HSE06 is 7.20 eV, and without phonons nothing is absorbed between the two.", "The transition across r²SCAN+rVV10's least direct gap, at Γ, is forbidden or nearly so: its Kane energy 2|p|²/m is under 0.01 eV. The first transition at that point whose mean Kane energy is 1 eV or more lies 1.20 eV higher.", "Some polarisation reaches 1 per μm at 7.23 eV, and at 7.81 eV all of them do, a spread of 0.59 eV. The first polarisation lies at 49° from a and the last at 26° from c, 78° apart.", "The remaining notes are on the crystal's structure and ground state.", "Its volume ends 6% smaller than in the measured structure from which it began."]}, "run_times": {"this_property": ["HSE06 single point with band energies (70 atoms, 9 k-points, bands at 6 k-points): 48 s on 16 vCPUs (AMD EPYC).", "r²SCAN+rVV10 single point with independent-particle optics, 2 runs (70 atoms, 32 k-points): 33 s (1 k-point for the optics, 118 empty bands) and 6.1 min (169 empty bands) on 16 vCPUs (AMD EPYC).", "Together these used 2.0 vCPU-hours."]}}